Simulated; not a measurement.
{"formula": "LaRhAs", "space_group": "P6_3/mmc", "property": "electric field gradients and quadrupole couplings", "method": {"name": "r²SCAN", "program": "dft", "known_error": "In our tests on 74 crystals, 83 quadrupole couplings of various elements lay typically 10% from the measured ones, and within 25% four times in five, though small ones can be far off."}, "notes": ["The gradients are for atoms at rest. Vzz is the tensor's principal value of largest size. A coupling is the size of eQVzz/h, for the isotope's tabulated quadrupole moment Q (Stone, IAEA, INDC(NDS)-0833, 2021). A site's number counts its element's sites in the structure's order."], "caution": "Some of these results are doubtful; see the notes after them.", "values": {"sites": {"La1": {"Vzz_1e21_V_per_m2": -6.28, "asymmetry": 0.0, "isotope": "139La", "quadrupole_coupling_size_MHz": 31.3, "highest_NQR_line_MHz": 6.7}, "La2": {"Vzz_1e21_V_per_m2": -5.11, "asymmetry": 0.0, "isotope": "139La", "quadrupole_coupling_size_MHz": 25.5, "highest_NQR_line_MHz": 5.46}, "Rh": {"Vzz_1e21_V_per_m2": 10.9, "asymmetry": 0.0}, "As": {"Vzz_1e21_V_per_m2": -3.18, "asymmetry": 0.0, "Vzz_axis": "along c", "isotope": "75As", "quadrupole_coupling_size_MHz": 23.9, "highest_NQR_line_MHz": 12.0}}}, "structure": {"cell": {"a": 4.268, "c": 16.76}, "sites": [["La", "2a", 0, 0, 0], ["La", "2b", 0, 0, 0.25], ["Rh", "4f", "1/3", "2/3", 0.1216], ["As", "4f", "1/3", "2/3", 0.6274]], "relaxed_in": "r²SCAN", "starting_structure": "a calculated one from the Alexandria database"}, "ground_state": {"method": "r²SCAN", "program": "dft", "energy_above_hull_meV_per_atom": 26, "magnetic_order": "none"}, "notes_on_the_results": {"notes": ["At As, a coarser mesh of k-points changes the gradient by 6%.", "By Löwdin's projections, As's p orbital along the axis of Vzz holds 1.31 electrons, and the two across it 1.22 each on average. These counts move charge from anions to cations, so they compare only between sites with like neighbours, and to about 0.03 electron. In our tests an imbalance of under 0.2 electron followed the gradient poorly.", "At La1, La2 and Rh, a coarser mesh of k-points may change the gradient by up to a quarter, or by 0.04 × 10²¹ V/m² where it is small.", "The remaining notes are on the crystal's structure and ground state.", "The crystal lies 26 meV per atom above another structure of this formula, a measured one (COD 1532308) in space group I4_1md."]}, "run_times": {"this_property": ["r²SCAN single point with electric field gradients (12 atoms, 900 k-points): 20 s on 16 vCPUs (Intel Xeon).", "r²SCAN single point with electric field gradients (12 atoms, 432 k-points): 37 s on 4 vCPUs (Intel Xeon).", "r²SCAN single point (12 atoms, 432 k-points): 56 s on 4 vCPUs (Intel Xeon).", "Together these used 12 vCPU-minutes."]}}